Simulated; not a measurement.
{"formula": "LaYPt2", "space_group": "Amm2", "property": "optical response and colour of a metal", "method": {"name": "r²SCAN", "program": "dft", "known_error": "In our tests on 21 metals, its reflectance near 633 nm missed the measured one by 4 percentage points in the median, but by 19 to 28 in copper, TiN and AuAl₂, and in an earlier test by 38 in VN."}, "notes": ["The spectrum is that of independent particles, without local fields or spin–orbit coupling. The free electrons' damping isn't calculated, but taken as 0.1 eV. The transitions between bands are smeared by 0.1 eV, and their lifetimes, which would smooth peaks and dips, are left out.", "A reflectance is a flat surface's at normal incidence, and the colour is that of its mirror reflection in daylight. They and ε are means over polarisations. The film is free-standing and has that mean ε, and the sunlight is AM1.5G. The sphere is far smaller than the wavelength, and a value for a range is a mean over photon energy. The dip is the lowest clear local minimum from 390 to 750 nm, and its place is only rough.", "r²SCAN misplaces the f levels of La, so the transitions from or to them are unreliable.", "The lowest plasmon is taken as the first energy at which ε₁ rises through zero with an ε₂ under 2, or under 5 if that zero is sharp. The strongest peak of energy loss can lie far higher. Over 8 eV ε₁ often grazes zero, so the plasmon can be many eV wide, and another zero could have counted. Its energy hasn't been tested against measurement."], "values": {"unscreened_plasma_energy_of_free_electrons_eV": 4.58, "least_unscreened_plasma_energy_over_polarisations_eV": 3.58, "polarisation_of_plasmon_and_onset": "along a", "lowest_plasmon_eV": 12.03, "interband_onset_eV": null, "reflectance_percent": {"450 nm": 47, "550 nm": 44, "633 nm": 37, "650 nm": 36}, "permittivity_at_633_nm": {"ε1": 7.6, "ε2": 10}, "dip_in_reflectance": {"wavelength_nm": 690, "reflectance_percent": 34}, "interband_ε2": {"0.5 eV": 60, "0.75 eV": 38, "1 eV": 20, "1.25 eV": 13, "1.5 eV": 10, "2 eV": 11, "3 eV": 14, "5 eV": 8.9}, "colour_CIELAB": {"L*": 72, "a*": -4, "b*": -4, "C*": 6}, "sunlight_absorbed_by_an_opaque_piece_percent": 46, "daylight_through_a_10_nm_film_percent": 30, "width_of_hyperbolic_range_eV": 0.0, "absorption_of_a_small_sphere_in_water_um2_per_um3": {"400 to 700 nm": 14, "700 to 1350 nm": 10}, "mean_interband_ε2_from_800_to_2500_nm": 26}, "structure": {"cell": {"a": 4.532, "b": 3.87, "c": 10.802}, "sites": [["La", "2a", 0, 0, 0], ["Y", "2b", 0.5, 0, 0.2737], ["Pt", "2a", 0, 0, 0.7284], ["Pt", "2b", 0.5, 0, 0.5513]], "relaxed_in": "r²SCAN", "starting_structure": "a calculated one from the Alexandria database"}, "ground_state": {"method": "r²SCAN", "program": "dft", "energy_above_hull_meV_per_atom": 21, "magnetic_order": "none"}, "notes_on_the_results": {"notes": ["The free electrons' plasma energy is 4.58 eV (5.2 along a, 4.9 along b and 3.6 along c). The plasmon is given for light polarised along a, where the crystal conducts best. That polarisation's ε₁ first rises through zero at 1.66 eV, but with an ε₂ of 6.4 that is too damped to count as a plasmon. The lowest zero that is sharp, or has little loss, is the plasmon at 12.03 eV.", "Up to 8 eV, the mean ε₂ of the transitions between bands has a local peak of 17 at 2.5 eV. For light polarised along a, the ε₂ of the transitions between bands is already over 1 at 0.3 eV, the lowest energy that is looked at, so no onset is given. A clear window, in which it stays under 1 just above the plasmon, is looked for only where the plasmon lies under 5 eV.", "At 633 nm, depending on the polarisation, it reflects 40% along a, 33% along b and 39% along c, a contrast of 6 points by the unrounded values.", "Between 0.5 and 5 eV, a small sphere of it in water absorbs with its most prominent peak at 1.62 eV, where its cross-section for each volume is 19 μm² per μm³ and ε is −1.3 + 6.6i for the polarisation that absorbs most. By 5 eV that cross-section has risen further, to 52. The sphere's plasmon needs ε₁ near −3.5 and a small ε₂.", "From 4.40 eV to 5.25 eV, ε₁ is negative for one polarisation and positive for another, and that is the widest of several such stretches. But to count as hyperbolic it has to be larger in size than ε₂ in both, and no such range is 0.05 eV wide. Within that stretch it comes nearest at 5.04 eV, where ε is −1.4 + 8.8i along a, 1.6 + 8.2i along b and −1.9 + 9.7i along c."]}, "run_times": {"this_property": ["r²SCAN single point with independent-particle optics (4 atoms, 648 k-points, 324-point k-mesh for the optics, 86 bands, k·p interpolation between the k-points): 63 s on 4 vCPUs (AMD EPYC)."]}}